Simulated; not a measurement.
{"step": "MoO2Cl2* → MoOCl2* + O*", "covered_by": "O*, 12 in the cell, or 10.7 a nm²", "face": "Mo(110)", "about": "Part of a network of reactions for the thermal atomic layer deposition of Mo on itself. The slab was cut from the crystal at rev-vdW-DF2's lattice (a = 3.149 Å), and is 6.7 Å thick, with its lowest 50% of atoms held. In rev-vdW-DF2's tests of this slab with Cl, CO and an adatom, a finer k-mesh than the energies' moved an energy of adsorption by up to 0.03 eV (1.5%), a wider cell (where the site was the same) by 0.02 eV (0.8%), and more held layers by 0.02 eV (0.9%), where the percentages are of those energies' mean size. ", "method": "Plane-wave PAW DFT in our DFT code. rev-vdW-DF2 made the structures and vibrations, from starts that learned potentials proposed, and r²SCAN+rVV10, optB88-vdW and RPBE are single points on those structures. optB88-vdW is close kin to rev-vdW-DF2, so their agreement shows little. RPBE has no dispersion, so it binds large fragments too weakly, to the slab and to each other. A star marks what is adsorbed. Energies are electronic, with no zero-point energy unless they say so. PET-MAD ran with D3 dispersion. The slab is Mo64, with its lowest 32 atoms held, in a cell of 1.12 nm² by 22.5 Å, with a dipole correction. Its k-mesh is 2×2 shifted for structures and 3×3 for energies, which are extrapolated from a Gaussian smearing of 0.2 eV. Each energy had a search for lower electronic states. rev-vdW-DF2's also tested for a magnet, and the other methods have spin only where it found one. In a bond or a structure the slab's atoms are marked (s) and the layer's (l), and z is from the slab's highest atom under the layer alone. Atoms count as bonded within 1.22 times the sum of their covalent radii plus 0.1 Å, and hollows of different stacking aren't told apart. Wavenumbers are with the slab held still, so by the reduced mass the stretch of a bond to one of its atoms is too low, by up to about half where that atom is much the lighter. The layer is held still too, so the stretch of a heavy atom's bond to one of its light atoms can be several times too low. The layer's copies are spectators, and whatever the equation names is added to them. Every structure has that same count, which stay whole on the slab but are arranged anew, and its energy is taken against the layer alone, as its own search arranged it, which needn't be the lowest way. What is added can squeeze the spectators into the rest of a small cell, which can cost more than on a wide face at this coverage. Only a metal atom that is added, bare or in a complex, may bond to spectators, and not if one of its ligands is their like. Any other bond to one counts as another species, and so as another step. Whether such a layer would form, or last at a process's temperature, isn't tested here. Each reactant and product is at its lowest found, in a cell of its own with the whole layer. But MoO2Cl2* was sought by landing the free molecule, so a lower form may lie behind a barrier. A path may pass through such a form, and the values still count from the given one.", "the_layer_alone_in_rev-vdW-DF2": {"copies_by_their_bonds": {"O to 3 Mo": 11, "O to 4 Mo": 1}}, "search": "The learned potential PET-MAD began 18 scans and 40 guesses with the bonds half made, tried tops in 64 further arrangements of the spectators, and refined the lowest. Another search began from a low pose of MoO2Cl2* that DFT had relaxed. DFT tried only the lowest few paths, and a lower one may exist. Moves between sites, of the spectators too, are taken to be faster than the step.", "known_errors": ["Against 15 barriers of small molecules on Ru, Rh, Ir and NiAl, derived from measurements (three are those of functionals that match molecular beams, one of them RPBE), the mean absolute error was 0.41 eV (46% of the mean size) in rev-vdW-DF2, 0.50 (55%) in r²SCAN+rVV10, 0.35 (39%) in optB88-vdW and 0.16 (18%) in RPBE. On average rev-vdW-DF2 put the 7 from the gas 0.56 eV (77%) too low, the 5 splittings on the surface 0.29 eV (31%) too low and the 3 recombinations 0.28 eV (22%) too high. In rev-vdW-DF2, 29 differences between them of over 0.2 eV (0.87 on average) were 58% off, and 86% had the right sign. So rev-vdW-DF2 missed our pass mark (0.2 eV and 25%, with differences under 50% off and 85% right in sign). RPBE met it. Trends between faces are barely tested. No measured case had a halogen, a precursor or a large ligand, or was on Mo or a silicide.", "In all 26 whole reactions that were checked against tabulated enthalpies (of metal halides, carbonyls and RuO₄), all four methods put the way from the gaseous precursor to the film too far uphill, by a mean 1.6 to 1.9 eV a molecule (47% to 57% of the mean size). Their spread doesn't show this error, and how it's shared among the steps is unknown.", "That check is of clean faces. Among spectators only two values were checked, water's binding among O on Ru and CO's barrier to burning among O on Rh (with 0.44 of a layer, against the measured 0.5), and the mean absolute error was 0.18 eV (20% of the mean size) in rev-vdW-DF2, 0.33 (37%) in r²SCAN+rVV10, 0.18 (21%) in optB88-vdW and 0.27 (30%) in RPBE. These are too few for a pass.", "A lower arrangement may exist. A fragment that is no step's reactant has seldom had such a start.", "Of 161 random states and tops on covered faces, a search twice as long from another seed found one lower by over 0.1 eV for 29 (18%), by 1.12 eV at most, and only a higher one for 25. It found one for 1 of the 2 that had none.", "In 14 random cases with no spin in the narrower cells, VASP's r²SCAN+rVV10 gave the saddles' heights over their two ends within 0.008 eV of this program's on average (1.0% of their mean size), and 0.04 eV at worst."], "outcome": "The top is a saddle that was converged on DFT's forces, with a negative curvature along its mode. DFT relaxations from its two sides gave the structures before and after it. Those could stop at 0.05 eV/Å, so either may be a shelf and no true minimum.", "top_above_the_reactants_eV": {"covered": {"r²SCAN+rVV10": 0.9, "optB88-vdW": 0.56, "RPBE": 0.5}, "clean": {"rev-vdW-DF2": 0.29, "r²SCAN+rVV10": 0.36, "optB88-vdW": 0.23, "RPBE": 0.07}}, "top_above_the_free_molecule_eV": {"covered": {"r²SCAN+rVV10": -2.52, "optB88-vdW": -2.12, "RPBE": -0.02, "signs": "too near zero to tell"}, "clean": {"rev-vdW-DF2": -4.7, "r²SCAN+rVV10": -5.21, "optB88-vdW": -4.72, "RPBE": -2.8}}, "rise_of_the_top_from_the_clean_face_eV": {"r²SCAN+rVV10": 2.69, "RPBE": 2.79, "signs": "agree"}, "entrance": "PET-MAD pressed the molecule through the layer onto the slab and lifted it off in several ways, and DFT relaxed only the highest point of the lowest one or two, with the height of its centre held and springs that keep its bonds from stretching far, which can raise it. A point whose layer then moved by over 0.8 Å is passed over, so the easiest way in may be lower. It lay 2.9 Å from the slab, and at -0.06 eV against the free molecule in rev-vdW-DF2. So no clear barrier over the gas was seen, but the potential may hide one further in. In rev-vdW-DF2 it takes 0.6 eV/Å to hold it there, so it's on a steep slope, and the top lies elsewhere.", "rates": {"about": "By transition-state theory, at kT/h over the highest in free energy of the top and the two sides, with no tunnelling, diffusion or count of equivalent paths. Where two fragments meet, a constant is per site, and is to be multiplied by both coverages. The adsorbate's atoms vibrate harmonically on a rigid slab, with imaginary modes and those under 50 cm⁻¹ raised to that, which understates the entropy of what is loosely bound. They leave out the layer's own vibrations and the entropy of its arrangements. The products apart have no energy here, so no rise to them is counted.", "°C": [200, 300, 400], "forward": {"rev-vdW-DF2_zero_point_change_to_the_top_eV": 0.0, "rev-vdW-DF2_prefactor_over_the_top_at_300_°C_per_s": "4.2e+12", "log10_rate_constant_per_s": {"rev-vdW-DF2": [5.7, 6.9, 7.7], "r²SCAN+rVV10": [3.1, 4.8, 6.0], "optB88-vdW": [6.7, 7.7, 8.5], "RPBE": [7.3, 8.3, 8.9], "range": [4.2, 3.5, 2.9], "range_without_RPBE": [3.6, 2.9, 2.5]}}, "from_the_gas": {"about": "Of an ideal gas that is trapped at every collision, and then either leaves or takes this step, on 15 sites a nm². It assumes a free way to where the path begins, which may be a ready hole in the layer, so the real chance may be orders of magnitude lower.", "collisions_per_site_and_s_at_10_Pa": [5700.0, 5200.0, 4800.0], "log10_chance_per_collision_if_the_way_in_is_free": {"rev-vdW-DF2": [0.0, 0.0, 0.0], "r²SCAN+rVV10": [0.0, 0.0, 0.0], "optB88-vdW": [0.0, 0.0, 0.0], "RPBE": [-6.0, -5.9, -5.7], "range": [6.0, 5.9, 5.7], "range_without_RPBE": [0.0, 0.0, 0.0]}}}, "in_rev-vdW-DF2": {"apart": {"MoO2Cl2*": "Mo to 3 Mo; Cl to 2 Mo; O to 3 Mo (×2)", "O*": "O to 3 Mo"}, "along_the_path": {"before": {"eV_against_the_top_on_the_structures_mesh": -0.04, "parting_Mo1–O5_Å": 2.21, "bonded": "Mo to 3 Mo; O to 3 Mo (×2)"}, "top": {"eV_against_the_top_on_the_structures_mesh": 0.0, "parting_Mo1–O5_Å": 2.64, "bonded": "Mo to 3 Mo; O to 3 Mo (×2)"}, "after": {"eV_against_the_top_on_the_structures_mesh": -0.11, "parting_Mo1–O5_Å": 3.38, "bonded": "Mo to 4 Mo; O to 2 Mo; O to 3 Mo"}}, "at_the_top": {"bonds_to_the_slab_Å": {"Mo1–Mo(s)": [2.59, 2.59, 3.21], "O4–Mo(s)": [2.06, 2.14, 2.24], "O5–Mo(s)": [2.03, 2.04, 2.16]}, "own_bonds_Å": {"Mo1–Cl2": 2.25, "Mo1–Cl3": 2.24, "Mo1–O4": 2.02}, "bader_charge_e": -1.63, "bader_charges_e": {"Mo1": 1.27, "Cl2": -0.41, "Cl3": -0.42, "O4": -1.05, "O5": -1.02}, "work_function_eV": {"the_layer_alone": 5.94, "with_it": 6.08}, "wavenumbers_cm-1": "44i 54 66 82 110 127 188 279 374 383 404 408 470 499 544", "to_the_nearest_spectators_Å": ["O4–O(l) 2.75", "O5–O(l) 2.77", "O4–O(l) 2.90"], "structure_Å": "Mo1 0.00 0.00 2.04; Cl2 -1.29 1.42 3.20; Cl3 -0.07 -1.88 3.26; O4 1.28 1.32 1.20; O5 2.23 -1.10 1.16; Mo(s) 1.13 -0.21 -0.29; Mo(s) 0.13 2.28 -0.22; Mo(s) -1.54 -0.53 0.02; Mo(s) 2.90 2.21 -0.08; Mo(s) 2.03 -2.70 -0.09; Mo(s) 3.84 -0.33 -0.06; O(l) 0.43 3.93 0.98; O(l) 3.31 -3.66 1.17; O(l) 4.18 1.30 1.15"}}, "doubts": ["Some of these results are doubtful; see the notes after them."], "notes_on_the_results": {"doubts": ["In rev-vdW-DF2 1 of 5 starts of MoO2Cl2* didn't stay as they were. The lowest of those became MoO2Cl* + Cl*, 0.19 eV above the given state, which may be short-lived.", "On PET-MAD 9 of 56 starts of MoO2Cl2* broke up, so it may split where it reaches the slab, as most of those starts put it in a ready hole in the layer. Its state is only the lowest that stayed whole.", "On PET-MAD 51 of 64 starts of MoO2Cl2* on the clean face broke up, so it may split as it lands. Its state is only the lowest that stayed whole."]}, "run_times": ["a search for a fragment's layers with the learned potential PET-MAD (89 atoms): 1,288 s on 16 vCPUs (AMD EPYC).", "anneals by molecular dynamics, and relaxations with a learned potential, and not DFT (76 atoms): 125 s on one shared H100.", "relaxations with a learned potential, and not DFT (76 atoms): 2 s on one shared H100.", "rev-vdW-DF2 relaxation of a slab in our DFT code, 5 runs (76 atoms): 40 to 151 s each on 16 vCPUs (AMD EPYC, Intel Xeon).", "rev-vdW-DF2 single point on a slab in our DFT code, with a search for lower electronic states, 3 runs (76 to 81 atoms): 17 to 566 s each on 16 vCPUs (AMD EPYC, Intel Xeon).", "a search for a fragment's poses with the learned potential PET-MAD (69 atoms): 303 s on 16 vCPUs (AMD EPYC).", "a search for a step's saddles with the learned potential PET-MAD, 4 runs (69 to 81 atoms): 516 to 939 s each on 16 vCPUs (AMD EPYC, Intel Xeon).", "a search for a fragment's poses among spectators with the learned potential PET-MAD (81 atoms): 381 s on 16 vCPUs (AMD EPYC).", "rev-vdW-DF2 search for a saddle and its ends in our DFT code, with the learned potential PET-MAD choosing the steps, 2 runs (81 atoms): 1,626 to 2,401 s each on 16 vCPUs (AMD EPYC).", "r²SCAN+rVV10 single point on a slab in our DFT code, with a search for lower electronic states, 2 runs (76 to 81 atoms): 117 to 273 s each on 16 vCPUs (AMD EPYC, Intel Xeon).", "optB88-vdW single point on a slab in our DFT code, with a search for lower electronic states, 2 runs (76 to 81 atoms): 35 to 52 s each on 16 vCPUs (AMD EPYC).", "RPBE single point on a slab in our DFT code, with a search for lower electronic states, 2 runs (76 to 81 atoms): 31 to 63 s each on 16 vCPUs (AMD EPYC, Intel Xeon).", "rev-vdW-DF2 force constants of an adsorbate by finite differences in our DFT code (81 atoms): 463 s on 16 vCPUs (AMD EPYC)."]}